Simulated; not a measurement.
{"formula": "BaRuRhGe2", "space_group": "I-4m2", "property": "surface energy and work function", "of": {"face": "(1 0 1)", "terminations": ["Ge, with Rh at 0.40 Å beneath it as cut", "Ge, with Ru at 0.40 Å beneath it as cut"]}, "method": {"name": "r²SCAN on a slab", "program": "dft", "known_error": "In our r²SCAN tests, work functions were 0.2 eV too low on average and up to 0.7 (37 faces of 16 crystals), and five elements' mean surface energies within 21% of measurement; compounds' are untested."}, "notes": ["The surface stress is rough: in our test on one face of a metal, it went from 0.8 to 1.9 N/m with the mesh and the thickness.", "The cut breaks 15.2 Ba–Ge (3.49 Å), 7.6 Ru–Rh (3.03 Å), 3.8 Ba–Rh (3.58 Å), 3.8 Ba–Ru (3.58 Å), 3.8 Rh–Ge (2.43 Å) and 3.8 Ru–Ge (2.43 Å) bonds per nm², for the two new faces together.", "The slab's two sides differ, so its energy and stress are their means, and any pair of numbers is in the order of the terminations.", "The slab is bare and stoichiometric. A learned potential (PET-OMat) chose its cut and starting positions, from which r²SCAN relaxed it, with its middle held. A reconstruction may have been missed, and no other thickness was tried."], "values": {"mean_surface_energy_J_per_m2": 1.37, "work_function_eV": [4.15, 4.3], "mean_tensile_surface_stress_averaged_over_directions_N_per_m": 0.2, "outer_atoms_move_out_from_slab_middle_A": [{"Ge": -0.07}, {"Ge": 0.11}]}, "structure": {"cell": {"a": 4.291, "c": 11.485}, "sites": [["Ba", "2a", 0, 0, 0], ["Ru", "2c", 0, 0.5, 0.25], ["Rh", "2d", 0, 0.5, 0.75], ["Ge", "4e", 0, 0, 0.349]], "relaxed_in": "r²SCAN", "starting_structure": "a calculated one from the Alexandria database", "slab": {"atoms": 20, "thickness_A": 16.1, "surface_cell": {"a": 4.29, "b": 6.49, "gamma": 109.3}}}, "ground_state": {"method": "r²SCAN", "program": "dft", "energy_above_hull_meV_per_atom": 0, "magnetic_order": "none"}, "notes_on_the_results": {"notes": ["Another cut of this face gives 1.46 J/m², as the mean of its two sides."]}, "run_times": {"this_property": ["The learned potential PET-OMat, first guess at the structure, which DFT may not use (5 atoms): 11 s on 4 vCPUs (AMD EPYC).", "The learned potential PET-OMat, screening and relaxations of candidate slabs, 3 runs (at most 112 atoms): from 33 s (1 face) to 2.2 min (12 faces) on 16 vCPUs (AMD EPYC), summing to 3.5 min.", "r²SCAN relaxation in a fixed cell, 4 runs (cell with vacuum): from 43 s (20 atoms, 81 k-points, 5 steps) to 94 s (30 atoms, 36 k-points, 5 steps) on 16 vCPUs, summing to 4.5 min.", "r²SCAN single point, 6 runs: from 36 s (10 atoms, 972 k-points) to 87 s (40 atoms, 63 k-points, cell with vacuum) on 16 vCPUs, summing to 5.0 min.", "r²SCAN single point, 2 runs (5 atoms): 1.8 min (2,873 k-points) and 2.4 min (2,093 k-points) on 4 vCPUs (Intel Xeon).", "Together these used 3.7 vCPU-hours.", "These runs were for 4 cuts of its faces together."]}}